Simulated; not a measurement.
{"formula": "Na3Ca(CO3)(PO4)", "space_group": "P2_1/m", "property": "Bader charges", "method": {"name": "r²SCAN, with Bader's analysis of the density", "program": "our DFT code", "known_error": "In our tests on over 100 crystals, our DFT code's and VASP's mean charges of an element differed by 0.01 e in the median, and by about 0.3 e at most, in perchlorates, where our DFT code's match a calculation with all the electrons."}, "notes": ["Sites are numbered by element in the order of the structure's list, and are given only where an element's atoms differ by 0.05 e or more.", "A Bader charge is not an oxidation state: in a salt it's usually smaller, and in an alloy it also counts how the atoms share the space.", "Our own script averages the atoms' charges, and gives any maximum of the density on a bond between two like atoms of a non-metal or metalloid to those atoms.", "The remaining notes are on the crystal's structure and ground state.", "The gap in r²SCAN is typically 20 to 30% too narrow, by our tests."], "caution": "The crystal's structure or ground state is in some doubt; see the notes after the results.", "values": {"mean_charges_e": {"Na": 0.89, "Ca": 1.63, "C": 2.33, "P": 3.86, "O": -1.5}, "charges_of_unlike_sites_e": {"O1": -1.6, "O2": -1.36, "O3": -1.6, "O4": -1.37, "O5": -1.36, "O6": -1.61}, "mean_basin_volumes_Å3": {"Na": 8.7, "Ca": 11.8, "C": 3.7, "P": 2.8, "O": 16.9}}, "structure": {"cell": {"a": 5.075, "b": 6.999, "c": 9.154, "beta": 90.54}, "sites": [["Na", "2e", 0.2394, 0.25, 0.4165], ["Na", "4f", 0.2405, 0.5018, 0.7503], ["Ca", "2e", 0.7665, 0.25, 0.8681], ["C", "2e", 0.7413, 0.25, 0.5611], ["P", "2e", 0.311, 0.25, 0.0965], ["O", "2e", 0.2234, 0.25, 0.9335], ["O", "2e", 0.5282, 0.25, 0.637], ["O", "2e", 0.6155, 0.25, 0.0994], ["O", "2e", 0.7286, 0.25, 0.4209], ["O", "2e", 0.9678, 0.25, 0.6266], ["O", "4f", 0.2113, 0.0724, 0.1789]], "relaxed_in": "r²SCAN", "starting_structure": "a calculated one from the Materials Project"}, "ground_state": {"method": "r²SCAN", "program": "our DFT code", "energy_above_hull_meV_per_atom": 0, "magnetic_order": "none"}, "notes_on_the_results": {"notes": ["The remaining notes are on the crystal's structure and ground state.", "Learned potentials relaxed some other structures of this formula and put them higher, and DFT didn't calculate them, so one may still be lower."]}, "run_times": {"this_property": ["Our DFT code, r²SCAN single point with Bader charges (26 atoms, 120 k-points): 25 s on 16 vCPUs (Intel Xeon)."]}}